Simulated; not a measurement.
{"material": "amorphous SiO₂/largely crystalline HfO₂ with an oxide layer of 75% Te and 25% Sr", "family": "dipole layers between amorphous silica and largely crystalline hafnia", "design": {"dopant": "Sr", "codopant": "Te", "share": 75}, "added_cations_1e14_per_cm2": {"Sr": 1.81, "Te": 5.44}, "method": "Learned potentials made this structure. NEP89 quenched the two films, and PET-MAD relaxed them, and then, with every mass set to 25 u, melted the middle of the stack at 5000 K, held it at 3200 K for 4.5 ps, cooled it to 1400 K in 9 ps and then to 100 K, and relaxed it. r²SCAN at 500 eV (PAW, Γ point, dipole correction) then relaxed it for up to 12 steps, towards 0.12 eV/Å. Atoms tagged 0 stayed where the potentials put them, and those tagged 2 moved as one body. The undoped stacks' and crystalline oxides' values were calculated beforehand in the DFT code, with the same PAW files. A threshold shift is the vacuum step of a blank, which is the same stack with a layer of HfO₂, less this stack's.", "check_against_measurements": "This method missed its check: for six elements, differences between mean shifts were 0.32 V off, where 0.25 was allowed and predicting no change gives 0.44. That supports a large change's direction, and not its size. The other quantities are unchecked. Measured with Sr alone, in other stacks: the most negative of five caps of unknown dose (Kirsch et al., Applied Physics Letters, 2008), whose shifts were 0.25 to 0.6 V in size (Sivasubramani et al., VLSI Symposium 2007). No measured shift was compared for Te.", "limits": "There is no silicon channel, gate metal or fixed charge, and the layer was put at the interface by hand. The potentials have no explicit long-range electrostatics. PET-MAD's energies favour large dipoles more than r²SCAN's do, so it probably exaggerates differences between layers. The slab's free faces can set its gap. The melt's height is fixed by an assumed volume for each oxide, which the added thickness mostly repeats.", "note": "This is one small glass. Its step scatters from glass to glass by 0.6 to 1.2 V, depending on the layer, so only the mean of many is a prediction. A state's shares are as the DFT code divides it among the atoms, and another division would give other shares.", "zero_of_the_shifts": "The blank only adds HfO₂ to HfO₂, which should shift nothing, yet its vacuum step lies 0.26 ± 0.05 V from that of the stack with no layer, for an unknown cause. So the zero of these shifts is unsure by about that much, and those from the blank were mostly more negative than the measured ones.", "threshold_shift_of_all_cells_V": {"mean": -0.873, "standard_error": 0.079, "cells": 127, "mean_from_the_stack_with_no_layer": -0.61}, "r2SCAN": {"vacuum_step_hafnia_less_silica_eV": -1.812, "slab_gap_eV": 3.636, "highest_filled_state_shares": {"O": 0.95, "Si": 0.03, "Hf": 0.0, "Sr": 0.0, "Te": 0.01}, "lowest_empty_state_shares": {"O": 0.46, "Si": 0.01, "Hf": 0.05, "Sr": 0.0, "Te": 0.48}, "threshold_shift_V": -0.191, "largest_force_left_eV_per_angstrom": 1.336, "dopants": {"Sr": {"effective_coordination_number": 5.6, "oxygen_bond_angstrom": 2.554, "share_of_its_oxygens_on_Si": 0.17, "share_of_its_oxygens_on_Hf": 0.67}, "Te": {"effective_coordination_number": 3.33, "oxygen_bond_angstrom": 1.939, "share_of_its_oxygens_on_Si": 0.32, "share_of_its_oxygens_on_Hf": 0.47}}, "Si_O_Si_bridges": 43, "oxygens_on_one_Si": 11, "O_O_bonds": 0}, "structure_from_the_learned_potentials": {"cell_angstrom": [10.5, 10.5, 31.0], "elements": "O O Si O Si Si Si O O O O Si O O O O O O O Si O Si O Si O Si Si O O Si O Si O O O O O Si O O Si O Si Si O O Si O O O O Si Si O O O Si O Si O O O O O O O O Si O Si Si O Hf O O Hf O Hf O O Hf O Hf O O O O O Hf Hf O O Hf O O O O Hf O O Hf O O O O O O O Hf Hf O O O O Hf O Hf O Hf Hf O O Hf Hf Hf O O Hf O O Hf O Hf O O O O Hf O Hf O O O O O O Sr O O O Te O O Te O O Te O Sr O Te Te O Te O O", "tags": "0111000110110110100101010110110110111100010001011111101100011000100111012211111112222121122112112121121111221221212222211222112122222111221121211111111111111111111111", "positions_angstrom": [[1.367, 3.552, 9.473], [1.416, 5.023, 11.703], [7.024, 4.682, 9.935], [4.848, 4.348, 13.128], [2.68, 0.043, 7.678], [1.785, 3.06, 7.977], [7.221, 2.867, 6.362], [4.02, 1.697, 13.073], [6.302, 9.197, 11.739], [1.906, 1.447, 7.91], [7.96, 0.875, 11.438], [4.999, 8.421, 12.29], [5.672, 4.278, 9.065], [6.276, 0.738, 13.83], [1.28, 6.769, 13.724], [3.459, 10.0, 9.024], [10.365, 1.271, 13.979], [0.466, 3.497, 7.052], [2.461, 7.602, 9.004], [0.871, 2.543, 13.746], [6.526, 1.433, 5.961], [5.912, 1.476, 17.95], [8.234, 2.994, 7.714], [7.57, 9.858, 10.996], [9.153, 5.465, 6.984], [5.993, 5.506, 12.823], [10.367, 10.205, 13.714], [6.089, 9.77, 7.195], [8.793, 8.85, 11.248], [7.547, 2.44, 11.637], [8.081, 5.749, 9.303], [10.386, 8.788, 11.166], [1.26, 2.514, 12.147], [5.876, 3.805, 6.575], [2.022, 2.442, 14.887], [0.335, 7.272, 11.362], [6.445, 5.402, 11.276], [1.841, 3.601, 11.062], [10.291, 7.312, 8.297], [7.688, 7.738, 7.772], [4.943, 3.433, 7.886], [7.511, 1.183, 17.58], [8.811, 6.591, 8.105], [9.366, 3.856, 6.832], [3.839, 0.305, 6.53], [3.872, 8.234, 11.137], [5.399, 0.698, 6.927], [3.456, 3.379, 11.101], [9.469, 5.624, 12.822], [4.298, 9.456, 13.309], [4.939, 0.17, 18.008], [0.469, 6.098, 12.449], [8.839, 4.414, 13.768], [5.242, 8.067, 8.985], [7.93, 3.4, 10.389], [8.77, 4.386, 15.502], [3.756, 8.474, 9.556], [8.5, 3.417, 5.442], [6.584, 8.789, 8.362], [5.928, 2.495, 11.598], [5.18, 2.512, 16.976], [1.533, 9.385, 7.382], [3.312, 3.668, 7.675], [7.314, 9.8, 9.411], [6.075, 1.736, 19.565], [0.505, 9.265, 9.774], [5.182, 1.82, 8.117], [4.649, 0.427, 13.88], [6.594, 9.247, 15.637], [4.547, 2.993, 12.244], [1.046, 8.33, 8.56], [0.467, 9.777, 12.301], [8.348, 9.648, 24.023], [4.85, 0.583, 25.55], [8.349, 4.258, 21.834], [1.555, 0.374, 19.406], [10.388, 9.368, 19.65], [4.756, 5.454, 20.278], [8.378, 8.996, 21.838], [4.786, 9.423, 21.892], [10.05, 2.776, 21.411], [10.095, 5.516, 23.742], [1.343, 4.396, 24.027], [3.098, 0.26, 23.739], [3.096, 5.507, 23.732], [10.07, 1.374, 18.781], [10.098, 0.265, 23.731], [8.956, 9.535, 17.403], [1.329, 5.489, 20.341], [6.598, 6.983, 25.124], [1.346, 0.582, 25.552], [7.594, 6.843, 16.8], [4.727, 0.19, 20.194], [1.343, 3.024, 25.501], [1.334, 4.105, 21.92], [1.335, 5.688, 18.158], [4.843, 3.025, 25.505], [8.321, 5.205, 19.982], [3.095, 2.981, 23.545], [6.28, 9.355, 19.818], [6.534, 2.768, 21.362], [8.345, 5.835, 25.558], [3.04, 9.478, 19.852], [3.059, 4.241, 20.032], [1.344, 6.914, 21.771], [1.147, 1.619, 21.067], [10.096, 8.238, 23.544], [6.597, 8.236, 23.541], [6.516, 8.193, 21.392], [10.097, 6.986, 25.13], [4.847, 5.834, 25.546], [3.012, 6.707, 19.953], [10.098, 2.989, 23.544], [6.981, 6.731, 20.081], [3.098, 6.98, 25.12], [3.097, 8.233, 23.536], [10.098, 1.732, 25.125], [6.599, 0.264, 23.733], [6.598, 1.73, 25.129], [3.064, 2.756, 21.392], [1.372, 9.429, 21.911], [8.348, 0.582, 25.551], [1.347, 9.647, 24.023], [3.097, 1.73, 25.129], [10.261, 8.263, 21.44], [4.796, 4.14, 21.896], [8.346, 8.277, 25.497], [3.044, 8.107, 21.416], [4.846, 8.275, 25.494], [8.349, 3.024, 25.499], [4.846, 4.392, 24.026], [6.598, 5.511, 23.735], [8.347, 4.399, 24.029], [4.847, 1.612, 21.723], [4.627, 5.782, 18.106], [4.855, 6.93, 21.622], [1.349, 8.276, 25.496], [4.848, 9.646, 24.023], [8.342, 1.76, 21.122], [3.234, 1.822, 16.418], [1.349, 5.834, 25.553], [7.222, 5.251, 13.86], [6.592, 2.985, 23.548], [1.267, 8.667, 17.378], [8.38, 4.563, 18.03], [1.863, 1.052, 17.567], [5.832, 8.334, 17.656], [10.27, 7.29, 15.848], [8.24, 3.067, 12.972], [0.924, 9.628, 14.823], [8.619, 0.227, 19.031], [10.463, 3.82, 14.085], [9.851, 6.596, 20.284], [1.507, 7.91, 15.297], [2.685, 3.704, 17.172], [3.222, 1.531, 19.775], [10.056, 7.949, 17.747], [8.855, 9.643, 13.965], [0.005, 3.364, 17.266], [5.336, 6.998, 13.001], [7.27, 5.054, 16.509], [2.978, 5.52, 17.19], [10.222, 4.055, 19.86], [7.603, 0.148, 15.107], [4.022, 0.396, 15.34], [6.455, 4.243, 19.976]]}, "structure_after_r2SCAN": {"cell_angstrom": [10.5, 10.5, 31.0], "elements": "O O Si O Si Si Si O O O O Si O O O O O O O Si O Si O Si O Si Si O O Si O Si O O O O O Si O O Si O Si Si O O Si O O O O Si Si O O O Si O Si O O O O O O O O Si O Si Si O Hf O O Hf O Hf O O Hf O Hf O O O O O Hf Hf O O Hf O O O O Hf O O Hf O O O O O O O Hf Hf O O O O Hf O Hf O Hf Hf O O Hf Hf Hf O O Hf O O Hf O Hf O O O O Hf O Hf O O O O O O Sr O O O Te O O Te O O Te O Sr O Te Te O Te O O", "tags": "0111000110110110100101010110110110111100010001011111101100011000100111012211111112222121122112112121121111221221212222211222112122222111221121211111111111111111111111", "positions_angstrom": [[1.367, 3.552, 9.473], [1.312, 4.989, 11.765], [7.007, 4.701, 9.939], [4.794, 4.372, 13.074], [2.68, 0.043, 7.678], [1.785, 3.06, 7.977], [7.221, 2.867, 6.362], [3.966, 1.752, 13.19], [6.271, 9.216, 11.764], [1.906, 1.447, 7.91], [7.886, 0.868, 11.446], [4.951, 8.474, 12.316], [5.672, 4.278, 9.065], [6.12, 0.793, 14.18], [1.036, 6.756, 13.78], [3.459, 10.0, 9.024], [10.057, 1.218, 13.859], [0.466, 3.497, 7.052], [2.461, 7.602, 9.004], [0.592, 2.475, 13.669], [6.526, 1.433, 5.961], [5.191, 0.904, 18.066], [8.234, 2.994, 7.714], [7.534, 9.85, 10.998], [9.153, 5.465, 6.984], [5.923, 5.542, 12.798], [10.081, 10.143, 13.679], [6.089, 9.77, 7.195], [8.762, 8.839, 11.196], [7.429, 2.419, 11.618], [8.081, 5.749, 9.303], [10.354, 8.753, 11.148], [1.019, 2.486, 12.08], [5.876, 3.805, 6.575], [1.747, 2.253, 14.758], [0.246, 7.22, 11.35], [6.422, 5.44, 11.266], [1.727, 3.576, 11.083], [10.291, 7.312, 8.297], [7.688, 7.738, 7.772], [4.943, 3.433, 7.886], [6.783, 0.604, 17.674], [8.811, 6.591, 8.105], [9.366, 3.856, 6.832], [3.839, 0.305, 6.53], [3.846, 8.283, 11.143], [5.399, 0.698, 6.927], [3.328, 3.325, 11.173], [9.315, 5.568, 12.824], [4.254, 9.516, 13.326], [4.242, -0.415, 18.013], [0.307, 6.052, 12.454], [8.653, 4.361, 13.79], [5.242, 8.067, 8.985], [7.856, 3.389, 10.393], [8.442, 4.104, 15.517], [3.756, 8.474, 9.556], [8.5, 3.417, 5.442], [6.584, 8.789, 8.362], [5.809, 2.444, 11.568], [4.534, 2.139, 17.318], [1.533, 9.385, 7.382], [3.312, 3.668, 7.675], [7.314, 9.8, 9.411], [5.396, 0.945, 19.7], [0.505, 9.265, 9.774], [5.182, 1.82, 8.117], [4.493, 0.457, 14.02], [6.316, 8.858, 15.374], [4.468, 2.984, 12.27], [1.046, 8.33, 8.56], [0.38, 9.66, 12.379], [7.563, 8.863, 24.06], [4.065, -0.201, 25.587], [7.568, 3.452, 21.877], [0.855, -0.216, 19.145], [9.616, 8.691, 19.738], [4.122, 4.723, 20.268], [7.577, 8.284, 21.878], [3.998, 8.689, 21.918], [9.354, 2.02, 21.468], [9.31, 4.731, 23.778], [0.558, 3.612, 24.064], [2.313, -0.525, 23.775], [2.311, 4.722, 23.769], [9.364, 0.669, 18.728], [9.313, -0.52, 23.767], [8.157, 8.9, 17.525], [0.492, 4.732, 20.382], [5.812, 6.198, 25.16], [0.56, -0.203, 25.588], [7.058, 6.303, 16.904], [3.962, -0.544, 20.208], [0.558, 2.239, 25.538], [0.547, 3.335, 21.963], [0.349, 4.959, 18.326], [4.057, 2.241, 25.542], [7.567, 4.428, 20.006], [2.31, 2.197, 23.582], [5.472, 8.561, 19.801], [5.766, 2.031, 21.427], [7.56, 5.051, 25.594], [2.241, 8.834, 19.878], [2.308, 3.591, 20.102], [0.626, 6.188, 21.726], [0.419, 0.886, 21.008], [9.311, 7.454, 23.581], [5.811, 7.452, 23.577], [5.718, 7.46, 21.414], [9.312, 6.201, 25.166], [4.062, 5.049, 25.583], [2.186, 6.039, 19.713], [9.313, 2.204, 23.58], [6.195, 5.889, 20.291], [2.313, 6.196, 25.156], [2.312, 7.448, 23.573], [9.313, 0.947, 25.162], [5.813, -0.52, 23.77], [5.813, 0.945, 25.165], [2.313, 2.022, 21.392], [0.591, 8.66, 21.987], [7.563, -0.202, 25.588], [0.562, 8.862, 24.059], [2.312, 0.946, 25.166], [9.462, 7.544, 21.485], [4.084, 3.384, 21.917], [7.561, 7.493, 25.533], [2.247, 7.431, 21.394], [4.061, 7.49, 25.531], [7.564, 2.239, 25.535], [4.061, 3.608, 24.063], [5.813, 4.727, 23.772], [7.562, 3.614, 24.065], [4.055, 0.861, 21.764], [4.097, 5.204, 18.216], [3.977, 6.217, 21.57], [0.564, 7.491, 25.532], [4.063, 8.862, 24.059], [7.654, 1.008, 21.044], [2.682, 1.712, 16.445], [0.564, 5.05, 25.589], [7.104, 5.262, 13.881], [5.807, 2.2, 23.584], [0.545, 8.595, 17.633], [7.666, 3.929, 18.001], [1.216, 0.895, 17.483], [5.383, 7.961, 17.396], [9.889, 7.106, 15.919], [8.046, 3.054, 12.967], [0.419, 9.536, 14.961], [7.836, -0.313, 19.158], [10.253, 3.77, 14.098], [9.013, 5.872, 20.391], [1.046, 7.815, 15.366], [2.168, 3.672, 16.974], [2.517, 0.865, 19.735], [9.466, 7.563, 17.88], [8.541, 9.603, 13.791], [-0.554, 2.883, 17.313], [5.266, 7.028, 12.993], [6.806, 4.563, 16.398], [2.208, 5.439, 17.706], [9.438, 3.312, 19.924], [7.388, -0.203, 15.219], [3.704, 0.373, 15.395], [5.732, 3.438, 19.986]]}, "run_times": ["melt and quench of 2 cells with the learned potential PET-MAD, 64 runs (166 atoms): 2,461 to 4,590 s each on 4 vCPUs (AMD EPYC, Intel Xeon).", "r²SCAN relaxation, 128 runs (166 atoms): 135 to 1,340 s each on 16 vCPUs (AMD EPYC, Intel Xeon).", "HSE06 single point, 3 runs (166 atoms): 553 to 999 s each on 16 vCPUs (AMD EPYC, Intel Xeon)."]}